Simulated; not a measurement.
{"series": "Ions by the loss of Me from GeMeX, in the gas", "what_changes": "the ligand X", "about": "These values are gathered from the members' own records, and the series may have further members that aren't given here. A pair of members is compared in the methods that have both. The methods disagree on it if two put it in opposite orders, each by more than any stated margin, and it's otherwise too close to tell if one is within that margin. Signs are counted likewise. A percentage is null where the mean size is within the margin. Agreement between methods doesn't show that they're right.", "quantities": [{"quantity": "the threshold at 0 K of dissociative attachment, with the electron on what is lost, in eV", "methods_and_checks": ["A threshold is the least energy that an electron has to bring for the parts at rest, with no barrier or resonance calculated, and a negative one means that the step gives out energy. Single points in PySCF, in a triple-zeta basis with diffuse functions (quadruple zeta for CCSD(T)), on ωB97X-D3(BJ) structures, with a shared spin–orbit shift and, unless the value is vertical, zero-point energy. A member may never have been made. Each ion has the lowest form that any start reached. Other isomers weren't searched for, and may lie lower. Thresholds of attachment aren't checked against measurements."], "members": [{"member": "e⁻ + GeHMe → GeH + CH3⁻ (X = H)", "ωB97M-V": 2.64, "PBE0-D3(BJ)": 2.72, "r²SCAN-D4": 2.64, "B2GP-PLYP-D3(BJ)": 2.69, "CCSD(T)": 2.63}, {"member": "e⁻ + GeMe2 → GeMe + CH3⁻ (X = Me)", "note": "GeMe2 keeps 1 imaginary mode, of up to 65i cm⁻¹, which pushing the atoms that way didn't remove.", "ωB97M-V": 2.68, "PBE0-D3(BJ)": 2.74, "r²SCAN-D4": 2.66, "B2GP-PLYP-D3(BJ)": 2.73, "CCSD(T)": 2.68}, {"member": "e⁻ + GeMeEt → GeEt + CH3⁻ (X = Et)", "ωB97M-V": 2.68, "PBE0-D3(BJ)": 2.74, "r²SCAN-D4": 2.66, "B2GP-PLYP-D3(BJ)": 2.74, "CCSD(T)": 2.69}, {"member": "e⁻ + GeMe(CF3) → Ge(CF3) + CH3⁻ (X = CF3, trifluoromethyl)", "ωB97M-V": 2.78, "PBE0-D3(BJ)": 2.84, "r²SCAN-D4": 2.78, "B2GP-PLYP-D3(BJ)": 2.83, "CCSD(T)": 2.78}, {"member": "e⁻ + GeMe(vinyl) → Ge(vinyl) + CH3⁻ (X = vinyl, vinyl)", "ωB97M-V": 2.73, "PBE0-D3(BJ)": 2.78, "r²SCAN-D4": 2.68, "B2GP-PLYP-D3(BJ)": 2.78, "CCSD(T)": 2.73}, {"member": "e⁻ + GeMe(SiH3) → Ge(SiH3) + CH3⁻ (X = SiH3, silyl)", "ωB97M-V": 2.6, "PBE0-D3(BJ)": 2.68, "r²SCAN-D4": 2.59, "B2GP-PLYP-D3(BJ)": 2.66, "CCSD(T)": 2.6}, {"member": "e⁻ + GeMeF → GeF + CH3⁻ (X = F)", "ωB97M-V": 2.73, "PBE0-D3(BJ)": 2.8, "r²SCAN-D4": 2.74, "B2GP-PLYP-D3(BJ)": 2.78, "CCSD(T)": 2.73}, {"member": "e⁻ + GeMeCl → GeCl + CH3⁻ (X = Cl)", "ωB97M-V": 2.66, "PBE0-D3(BJ)": 2.73, "r²SCAN-D4": 2.65, "B2GP-PLYP-D3(BJ)": 2.72, "CCSD(T)": 2.66}, {"member": "e⁻ + GeMeBr → GeBr + CH3⁻ (X = Br)", "ωB97M-V": 2.63, "PBE0-D3(BJ)": 2.7, "r²SCAN-D4": 2.61, "B2GP-PLYP-D3(BJ)": 2.68, "CCSD(T)": 2.62}, {"member": "e⁻ + GeMeI → GeI + CH3⁻ (X = I)", "ωB97M-V": 2.58, "PBE0-D3(BJ)": 2.64, "r²SCAN-D4": 2.55, "B2GP-PLYP-D3(BJ)": 2.63, "CCSD(T)": 2.56}, {"member": "e⁻ + GeMe(NH2) → Ge(NH2) + CH3⁻ (X = NH2, amido)", "ωB97M-V": 2.69, "PBE0-D3(BJ)": 2.75, "r²SCAN-D4": 2.67, "B2GP-PLYP-D3(BJ)": 2.75, "CCSD(T)": 2.69}, {"member": "e⁻ + GeMe(NMe2) → Ge(NMe2) + CH3⁻ (X = NMe2, dimethylamido)", "ωB97M-V": 2.67, "PBE0-D3(BJ)": 2.72, "r²SCAN-D4": 2.63, "B2GP-PLYP-D3(BJ)": 2.7, "CCSD(T)": 2.67}, {"member": "e⁻ + GeMe(OH) → Ge(OH) + CH3⁻ (X = OH, hydroxo)", "ωB97M-V": 2.73, "PBE0-D3(BJ)": 2.8, "r²SCAN-D4": 2.73, "B2GP-PLYP-D3(BJ)": 2.79, "CCSD(T)": 2.74}, {"member": "e⁻ + GeMe(OMe) → Ge(OMe) + CH3⁻ (X = OMe, methoxo)", "ωB97M-V": 2.75, "PBE0-D3(BJ)": 2.81, "r²SCAN-D4": 2.73, "B2GP-PLYP-D3(BJ)": 2.8, "CCSD(T)": 2.75}], "agreement": {"margin": 0.05, "all methods": {"on_each_member's_sign": {"agree": 14, "disagree": 0}, "on_each_pair's_order": {"agree": 41, "disagree": 0, "too_close_to_tell": 50}}, "PBE0-D3(BJ) against ωB97M-V": {"on_each_member's_sign": {"agree": 14, "disagree": 0}, "on_each_pair's_order": {"agree": 44, "disagree": 0, "too_close_to_tell": 47}, "mean_difference": 0.0643, "mean_absolute_difference_as_percent_of_the_mean_size": 2.4, "mean_absolute_difference_in_changes_between_members_as_percent_of_their_mean_size": 15.5}, "r²SCAN-D4 against ωB97M-V": {"on_each_member's_sign": {"agree": 14, "disagree": 0}, "on_each_pair's_order": {"agree": 44, "disagree": 0, "too_close_to_tell": 47}, "mean_difference": -0.0164, "mean_absolute_difference_as_percent_of_the_mean_size": 0.7, "mean_absolute_difference_in_changes_between_members_as_percent_of_their_mean_size": 27.6}, "B2GP-PLYP-D3(BJ) against ωB97M-V": {"on_each_member's_sign": {"agree": 14, "disagree": 0}, "on_each_pair's_order": {"agree": 46, "disagree": 0, "too_close_to_tell": 45}, "mean_difference": 0.0521, "mean_absolute_difference_as_percent_of_the_mean_size": 1.9, "mean_absolute_difference_in_changes_between_members_as_percent_of_their_mean_size": 11.5}, "CCSD(T) against ωB97M-V": {"on_each_member's_sign": {"agree": 14, "disagree": 0}, "on_each_pair's_order": {"agree": 48, "disagree": 0, "too_close_to_tell": 43}, "mean_difference": -0.00143, "mean_absolute_difference_as_percent_of_the_mean_size": 0.2, "mean_absolute_difference_in_changes_between_members_as_percent_of_their_mean_size": 11.3}}}, {"quantity": "the threshold at 0 K of dissociative ionisation, in eV", "methods_and_checks": ["A threshold is the least energy that an electron has to bring for the parts at rest, with no barrier or resonance calculated, and a negative one means that the step gives out energy. Single points in PySCF, in a triple-zeta basis with diffuse functions (quadruple zeta for CCSD(T)), on ωB97X-D3(BJ) structures, with a shared spin–orbit shift and, unless the value is vertical, zero-point energy. A member may never have been made. Each ion has the lowest form that any start reached. Other isomers weren't searched for, and may lie lower. The check that follows covers only the members that are marked as within it. On 16 measured thresholds of dissociative ionisation (of halomethanes, three hydrides and three carbonyls), ωB97M-V is off by a mean of 0.25 eV (2.1%), which passes the limit of 3% that was set beforehand, as do its trends."], "members": [{"member": "e⁻ + GeHMe → GeH⁺ + CH3 + 2 e⁻ (X = H)", "ωB97M-V": 10.37, "PBE0-D3(BJ)": 10.49, "r²SCAN-D4": 10.5, "B2GP-PLYP-D3(BJ)": 10.38, "CCSD(T)": 10.45}, {"member": "e⁻ + GeMe2 → GeMe⁺ + CH3 + 2 e⁻ (X = Me)", "note": "GeMe2 keeps 1 imaginary mode, of up to 65i cm⁻¹, which pushing the atoms that way didn't remove.", "ωB97M-V": 9.63, "PBE0-D3(BJ)": 9.68, "r²SCAN-D4": 9.65, "B2GP-PLYP-D3(BJ)": 9.64, "CCSD(T)": 9.74}, {"member": "e⁻ + GeMeEt → GeEt⁺ + CH3 + 2 e⁻ (X = Et)", "ωB97M-V": 9.48, "PBE0-D3(BJ)": 9.49, "r²SCAN-D4": 9.43, "B2GP-PLYP-D3(BJ)": 9.51, "CCSD(T)": 9.62}, {"member": "e⁻ + GeMe(CF3) → Ge(CF3)⁺ (rearranged) + CH3 + 2 e⁻ (X = CF3, trifluoromethyl)", "note": "Ge(CF3)⁺ has 1 stretched or broken F–C bond (2.81 Å) and 1 new Ge–F contact at a bonding distance (1.71 Å). So this value isn't comparable with an intact ion's.", "ωB97M-V": 10.02, "PBE0-D3(BJ)": 10.17, "r²SCAN-D4": 10.0, "B2GP-PLYP-D3(BJ)": 10.01, "CCSD(T)": 10.12}, {"member": "e⁻ + GeMe(vinyl) → Ge(vinyl)⁺ + CH3 + 2 e⁻ (X = vinyl, vinyl)", "ωB97M-V": 9.52, "PBE0-D3(BJ)": 9.57, "r²SCAN-D4": 9.5, "B2GP-PLYP-D3(BJ)": 9.53, "CCSD(T)": 9.64}, {"member": "e⁻ + GeMe(SiH3) → Ge(SiH3)⁺ + CH3 + 2 e⁻ (X = SiH3, silyl)", "ωB97M-V": 10.09, "PBE0-D3(BJ)": 10.16, "r²SCAN-D4": 10.16, "B2GP-PLYP-D3(BJ)": 10.09, "CCSD(T)": 10.17}, {"member": "e⁻ + GeMeF → GeF⁺ + CH3 + 2 e⁻ (X = F)", "ωB97M-V": 10.21, "PBE0-D3(BJ)": 10.29, "r²SCAN-D4": 10.24, "B2GP-PLYP-D3(BJ)": 10.21, "CCSD(T)": 10.28}, {"member": "e⁻ + GeMeCl → GeCl⁺ + CH3 + 2 e⁻ (X = Cl)", "ωB97M-V": 10.02, "PBE0-D3(BJ)": 10.08, "r²SCAN-D4": 10.0, "B2GP-PLYP-D3(BJ)": 10.01, "CCSD(T)": 10.09}, {"member": "e⁻ + GeMeBr → GeBr⁺ + CH3 + 2 e⁻ (X = Br)", "ωB97M-V": 9.94, "PBE0-D3(BJ)": 9.97, "r²SCAN-D4": 9.88, "B2GP-PLYP-D3(BJ)": 9.89, "CCSD(T)": 9.98}, {"member": "e⁻ + GeMeI → GeI⁺ + CH3 + 2 e⁻ (X = I)", "ωB97M-V": 9.83, "PBE0-D3(BJ)": 9.82, "r²SCAN-D4": 9.71, "B2GP-PLYP-D3(BJ)": 9.72, "CCSD(T)": 9.79}, {"member": "e⁻ + GeMe(NH2) → Ge(NH2)⁺ + CH3 + 2 e⁻ (X = NH2, amido)", "ωB97M-V": 9.5, "PBE0-D3(BJ)": 9.57, "r²SCAN-D4": 9.52, "B2GP-PLYP-D3(BJ)": 9.5, "CCSD(T)": 9.59}, {"member": "e⁻ + GeMe(NMe2) → Ge(NMe2)⁺ + CH3 + 2 e⁻ (X = NMe2, dimethylamido)", "ωB97M-V": 9.12, "PBE0-D3(BJ)": 9.15, "r²SCAN-D4": 9.07, "B2GP-PLYP-D3(BJ)": 9.04, "CCSD(T)": 9.16}, {"member": "e⁻ + GeMe(OH) → Ge(OH)⁺ + CH3 + 2 e⁻ (X = OH, hydroxo)", "ωB97M-V": 9.56, "PBE0-D3(BJ)": 9.64, "r²SCAN-D4": 9.57, "B2GP-PLYP-D3(BJ)": 9.55, "CCSD(T)": 9.66}, {"member": "e⁻ + GeMe(OMe) → Ge(OMe)⁺ + CH3 + 2 e⁻ (X = OMe, methoxo)", "ωB97M-V": 9.21, "PBE0-D3(BJ)": 9.27, "r²SCAN-D4": 9.16, "B2GP-PLYP-D3(BJ)": 9.15, "CCSD(T)": 9.27}], "agreement": {"margin": 0.05, "all methods": {"on_each_member's_sign": {"agree": 14, "disagree": 0}, "on_each_pair's_order": {"agree": 81, "disagree": 0, "too_close_to_tell": 10}}, "PBE0-D3(BJ) against ωB97M-V": {"on_each_member's_sign": {"agree": 14, "disagree": 0}, "on_each_pair's_order": {"agree": 84, "disagree": 0, "too_close_to_tell": 7}, "mean_difference": 0.0607, "mean_absolute_difference_as_percent_of_the_mean_size": 0.6, "mean_absolute_difference_in_changes_between_members_as_percent_of_their_mean_size": 10.6}, "r²SCAN-D4 against ωB97M-V": {"on_each_member's_sign": {"agree": 14, "disagree": 0}, "on_each_pair's_order": {"agree": 85, "disagree": 0, "too_close_to_tell": 6}, "mean_difference": -0.00786, "mean_absolute_difference_as_percent_of_the_mean_size": 0.5, "mean_absolute_difference_in_changes_between_members_as_percent_of_their_mean_size": 15.7}, "B2GP-PLYP-D3(BJ) against ωB97M-V": {"on_each_member's_sign": {"agree": 14, "disagree": 0}, "on_each_pair's_order": {"agree": 84, "disagree": 0, "too_close_to_tell": 7}, "mean_difference": -0.0193, "mean_absolute_difference_as_percent_of_the_mean_size": 0.3, "mean_absolute_difference_in_changes_between_members_as_percent_of_their_mean_size": 9.8}, "CCSD(T) against ωB97M-V": {"on_each_member's_sign": {"agree": 14, "disagree": 0}, "on_each_pair's_order": {"agree": 83, "disagree": 0, "too_close_to_tell": 8}, "mean_difference": 0.0757, "mean_absolute_difference_as_percent_of_the_mean_size": 0.8, "mean_absolute_difference_in_changes_between_members_as_percent_of_their_mean_size": 10.8}}}, {"quantity": "the threshold at 0 K of dissociative attachment, with the electron on what remains, in eV", "methods_and_checks": ["A threshold is the least energy that an electron has to bring for the parts at rest, with no barrier or resonance calculated, and a negative one means that the step gives out energy. Single points in PySCF, in a triple-zeta basis with diffuse functions (quadruple zeta for CCSD(T)), on ωB97X-D3(BJ) structures, with a shared spin–orbit shift and, unless the value is vertical, zero-point energy. A member may never have been made. Each ion has the lowest form that any start reached. Other isomers weren't searched for, and may lie lower. Thresholds of attachment aren't checked against measurements."], "members": [{"member": "e⁻ + GeHMe → GeH⁻ + CH3 (X = H)", "ωB97M-V": 1.63, "PBE0-D3(BJ)": 1.43, "r²SCAN-D4": 1.16, "B2GP-PLYP-D3(BJ)": 1.57, "CCSD(T)": 1.52}, {"member": "e⁻ + GeMe2 → GeMe⁻ + CH3 (X = Me)", "note": "GeMe2 keeps 1 imaginary mode, of up to 65i cm⁻¹, which pushing the atoms that way didn't remove.", "ωB97M-V": 2.02, "PBE0-D3(BJ)": 1.82, "r²SCAN-D4": 1.56, "B2GP-PLYP-D3(BJ)": 1.94, "CCSD(T)": 1.91}, {"member": "e⁻ + GeMeEt → GeEt⁻ + CH3 (X = Et)", "ωB97M-V": 1.97, "PBE0-D3(BJ)": 1.76, "r²SCAN-D4": 1.51, "B2GP-PLYP-D3(BJ)": 1.88, "CCSD(T)": 1.85}, {"member": "e⁻ + GeMe(CF3) → Ge(CF3)⁻ + CH3 (X = CF3, trifluoromethyl)", "ωB97M-V": 1.15, "PBE0-D3(BJ)": 0.98, "r²SCAN-D4": 0.73, "B2GP-PLYP-D3(BJ)": 1.06, "CCSD(T)": 1.04}, {"member": "e⁻ + GeMe(vinyl) → Ge(vinyl)⁻ + CH3 (X = vinyl, vinyl)", "ωB97M-V": 1.8, "PBE0-D3(BJ)": 1.58, "r²SCAN-D4": 1.3, "B2GP-PLYP-D3(BJ)": 1.74, "CCSD(T)": 1.7}, {"member": "e⁻ + GeMe(SiH3) → Ge(SiH3)⁻ + CH3 (X = SiH3, silyl)", "ωB97M-V": 1.09, "PBE0-D3(BJ)": 0.91, "r²SCAN-D4": 0.63, "B2GP-PLYP-D3(BJ)": 1.04, "CCSD(T)": 0.99}, {"member": "e⁻ + GeMeF → GeF⁻ + CH3 (X = F)", "ωB97M-V": 1.88, "PBE0-D3(BJ)": 1.69, "r²SCAN-D4": 1.48, "B2GP-PLYP-D3(BJ)": 1.81, "CCSD(T)": 1.82}, {"member": "e⁻ + GeMeCl → GeCl⁻ + CH3 (X = Cl)", "ωB97M-V": 1.49, "PBE0-D3(BJ)": 1.33, "r²SCAN-D4": 1.12, "B2GP-PLYP-D3(BJ)": 1.43, "CCSD(T)": 1.42}, {"member": "e⁻ + GeMeBr → GeBr⁻ + CH3 (X = Br)", "ωB97M-V": 1.36, "PBE0-D3(BJ)": 1.22, "r²SCAN-D4": 1.01, "B2GP-PLYP-D3(BJ)": 1.31, "CCSD(T)": 1.28}, {"member": "e⁻ + GeMeI → GeI⁻ + CH3 (X = I)", "ωB97M-V": 1.17, "PBE0-D3(BJ)": 1.04, "r²SCAN-D4": 0.83, "B2GP-PLYP-D3(BJ)": 1.14, "CCSD(T)": 1.09}, {"member": "e⁻ + GeMe(NH2) → Ge(NH2)⁻ + CH3 (X = NH2, amido)", "ωB97M-V": 2.59, "PBE0-D3(BJ)": 2.4, "r²SCAN-D4": 2.19, "B2GP-PLYP-D3(BJ)": 2.54, "CCSD(T)": 2.51}, {"member": "e⁻ + GeMe(NMe2) → Ge(NMe2)⁻ + CH3 (X = NMe2, dimethylamido)", "note": "The singlet of Ge(NMe2)⁻ lies too close to its triplet to be sure of its spin.", "ωB97M-V": 2.45, "PBE0-D3(BJ)": 2.26, "r²SCAN-D4": 2.05, "B2GP-PLYP-D3(BJ)": 2.4, "CCSD(T)": 2.4}, {"member": "e⁻ + GeMe(OH) → Ge(OH)⁻ + CH3 (X = OH, hydroxo)", "ωB97M-V": 2.25, "PBE0-D3(BJ)": 2.06, "r²SCAN-D4": 1.86, "B2GP-PLYP-D3(BJ)": 2.19, "CCSD(T)": 2.18}, {"member": "e⁻ + GeMe(OMe) → Ge(OMe)⁻ + CH3 (X = OMe, methoxo)", "ωB97M-V": 2.19, "PBE0-D3(BJ)": 1.98, "r²SCAN-D4": 1.78, "B2GP-PLYP-D3(BJ)": 2.13, "CCSD(T)": 2.12}], "agreement": {"margin": 0.05, "all methods": {"on_each_member's_sign": {"agree": 14, "disagree": 0}, "on_each_pair's_order": {"agree": 86, "disagree": 0, "too_close_to_tell": 5}}, "PBE0-D3(BJ) against ωB97M-V": {"on_each_member's_sign": {"agree": 14, "disagree": 0}, "on_each_pair's_order": {"agree": 89, "disagree": 0, "too_close_to_tell": 2}, "mean_difference": -0.184, "mean_absolute_difference_as_percent_of_the_mean_size": 10.3, "mean_absolute_difference_in_changes_between_members_as_percent_of_their_mean_size": 5.1}, "r²SCAN-D4 against ωB97M-V": {"on_each_member's_sign": {"agree": 14, "disagree": 0}, "on_each_pair's_order": {"agree": 87, "disagree": 0, "too_close_to_tell": 4}, "mean_difference": -0.416, "mean_absolute_difference_as_percent_of_the_mean_size": 23.3, "mean_absolute_difference_in_changes_between_members_as_percent_of_their_mean_size": 9.6}, "B2GP-PLYP-D3(BJ) against ωB97M-V": {"on_each_member's_sign": {"agree": 14, "disagree": 0}, "on_each_pair's_order": {"agree": 88, "disagree": 0, "too_close_to_tell": 3}, "mean_difference": -0.0614, "mean_absolute_difference_as_percent_of_the_mean_size": 3.4, "mean_absolute_difference_in_changes_between_members_as_percent_of_their_mean_size": 3.2}, "CCSD(T) against ωB97M-V": {"on_each_member's_sign": {"agree": 14, "disagree": 0}, "on_each_pair's_order": {"agree": 87, "disagree": 0, "too_close_to_tell": 4}, "mean_difference": -0.0864, "mean_absolute_difference_as_percent_of_the_mean_size": 4.8, "mean_absolute_difference_in_changes_between_members_as_percent_of_their_mean_size": 4.4}}}]}